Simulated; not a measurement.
{"formula": "CrFeIr2", "space_group": "Pmmm", "property": "plasma frequency and Fermi velocity", "method": {"name": "r²SCAN", "program": "The DFT code and BoltzTraP2 26.3.1", "known_error": "In our tests on 28 metals, its plasma frequencies missed the measured ones by 13% in the median and were mostly too high, most of all in the magnets Fe and FeSn, at 1.7 and 2.6 times the measured."}, "notes": ["BoltzTraP2 interpolated the bands from 325 irreducible k-points. The sums over the Fermi surface are at 300 K, without spin–orbit coupling. The plasma frequency is Drude's, unscreened. All electrons are taken to have one mean free path λ, which isn't calculated. Correlations that make electrons heavier are left out.", "These are the figures of the magnetic order that is given, and can change much with that order.", "The remaining notes are on the crystal's structure and ground state.", "r²SCAN can give a metal moments that are too large, or that the real one lacks, and can choose the wrong order."], "structure": {"cell": {"a": 2.724, "b": 3.603, "c": 5.445}, "sites": [["Cr", "1a", 0, 0, 0], ["Fe", "1c", 0, 0, 0.5], ["Ir", "2t", 0.5, 0.5, 0.2536]], "relaxed_in": "r²SCAN", "starting_structure": "a calculated one from the Alexandria database"}, "values": {"plasma_frequency_eV": 4.01, "rms_fermi_velocity_1e5_m_per_s": 4.16, "resistivity_times_mean_free_path_1e-16_ohm_m2": 13.5, "lowest_plasma_frequency_eV": 3.95, "highest_plasma_frequency_eV": 4.05, "resistivity_times_mean_free_path_along_best_axis_1e-16_ohm_m2": 12.9, "resistivity_times_mean_free_path_along_worst_axis_1e-16_ohm_m2": 13.8}, "ground_state": {"method": "r²SCAN", "program": "dft", "energy_above_hull_meV_per_atom": 0, "magnetic_order": "antiferromagnetic"}, "notes_on_the_results": {"notes": ["The plasma frequency is 4.05 eV along c, 4.03 along a and 3.95 along b, with a root mean square of 4.01. On their own k-mesh, these sums have 0.48 states per eV and atom at the Fermi level.", "The resistivity times λ is 12.9 × 10⁻¹⁶ Ω m² along a, 13.7 along b and 13.8 along c, with a harmonic mean of 13.5."]}, "run_times": {"this_property": ["r²SCAN single point with band energies, 3 runs (8 atoms, 840 k-points, spin-polarised): from 13 s (bands at 125 k-points) to 25 s (bands at 320 k-points) on 16 vCPUs (AMD EPYC), summing to 56 s.", "BoltzTraP2, band interpolation and Boltzmann transport, 2 runs (8 atoms, 14 bands): 8 s (125 irreducible k-points) and 10 s (325 irreducible k-points) on 4 vCPUs (Intel Xeon).", "Together these used 16 vCPU-minutes."]}}